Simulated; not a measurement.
{"material": "amorphous SiO₂/largely crystalline HfO₂ with an oxide layer of 75% Pr and 25% Sc", "family": "dipole layers between amorphous silica and largely crystalline hafnia", "design": {"dopant": "Pr", "codopant": "Sc", "share": 25}, "added_cations_1e14_per_cm2": {"Pr": 5.44, "Sc": 1.81}, "method": "Learned potentials made this structure. NEP89 quenched the two films, and PET-MAD relaxed them, and then, with every mass set to 25 u, melted the middle of the stack at 5000 K, held it at 3200 K for 4.5 ps, cooled it to 1400 K in 9 ps and then to 100 K, and relaxed it. r²SCAN in our DFT code at 500 eV (PAW, Γ point, dipole correction) then relaxed it for up to 12 steps, towards 0.12 eV/Å. Atoms tagged 0 stayed where the potentials put them, and those tagged 2 moved as one body. The undoped stacks' and crystalline oxides' values were calculated beforehand in our DFT code, with the same PAW files. A threshold shift is the vacuum step of a blank, which is the same stack with a layer of HfO₂, less this stack's. The learned potential is poor for open 4f shells, so it melted La in place of Pr, and only the DFT relaxation tells the two apart. There Pr is trivalent, with its 4f electrons held in the core, so their levels are left out of the gap.", "check_against_measurements": "This method missed its check: for six elements, differences between mean shifts were 0.32 V off, where 0.25 was allowed and predicting no change gives 0.44. That supports a large change's direction, and not its size. The other quantities are unchecked. No measured shift was compared for Pr. Measured with Sc alone, in other stacks: −0.05 V for a whole film of its oxide, with fixed charge taken out (Adachi et al., ECS Transactions 11(4), 157, 2007).", "limits": "There is no silicon channel, gate metal or fixed charge, and the layer was put at the interface by hand. The potentials have no explicit long-range electrostatics. PET-MAD's energies favour large dipoles more than r²SCAN's do, so it probably exaggerates differences between layers. The slab's free faces can set its gap. The melt's height is fixed by an assumed volume for each oxide, which the added thickness mostly repeats.", "note": "This is one small glass. Its step scatters from glass to glass by 0.6 to 1.2 V, depending on the layer, so only the mean of many is a prediction. A state's shares are as our DFT code divides it among the atoms, and another division would give other shares.", "caution": "Some of these results are doubtful; see the notes after them.", "zero_of_the_shifts": "The blank only adds HfO₂ to HfO₂, which should shift nothing, yet its vacuum step lies 0.26 ± 0.05 V from that of the stack with no layer, for an unknown cause. So the zero of these shifts is unsure by about that much, and those from the blank were mostly more negative than the measured ones.", "threshold_shift_of_all_cells_V": {"mean": -0.651, "standard_error": 0.072, "cells": 128, "mean_from_the_stack_with_no_layer": -0.387}, "r2SCAN": {"vacuum_step_hafnia_less_silica_eV": -0.977, "slab_gap_eV": 4.133, "highest_filled_state_shares": {"O": 0.96, "Si": 0.0, "Hf": 0.04, "Pr": 0.0, "Sc": 0.0}, "lowest_empty_state_shares": {"O": 0.39, "Si": 0.0, "Hf": 0.54, "Pr": 0.02, "Sc": 0.05}, "threshold_shift_V": -0.568, "largest_force_left_eV_per_angstrom": 0.092, "dopants": {"Pr": {"effective_coordination_number": 5.82, "oxygen_bond_angstrom": 2.441, "share_of_its_oxygens_on_Si": 0.38, "share_of_its_oxygens_on_Hf": 0.67}, "Sc": {"effective_coordination_number": 5.02, "oxygen_bond_angstrom": 2.095, "share_of_its_oxygens_on_Si": 0.5, "share_of_its_oxygens_on_Hf": 0.6}}, "Si_O_Si_bridges": 42, "oxygens_on_one_Si": 12, "O_O_bonds": 0}, "structure_from_the_learned_potentials": {"cell_angstrom": [10.5, 10.5, 29.0], "elements": "O Si Si Si O O O Si O O O O O O O Si O O Si Si O O Si O O Si O O Si O Si O Si O Si O O O Si O O O O O Si Si O O O Si O O O O Si O O Si O O O O O Si O Si O Si Si Si O O O O O Hf O Hf O O Hf Hf Hf Hf Hf O O O Hf O O O O Hf O Hf O O O O O O O O O O O O O Hf O Hf Hf O Hf Hf O O O O Hf Hf O O O Hf O O Hf O Hf Hf Hf O O O Hf O O O O Hf O O Pr Pr O O Sc O Pr Pr O Sc O O O O Pr Pr O O O O", "tags": "11101010011010101100010010001110100001111110111101101010100001010011101011112111111121212122222122121222122212212221111121112221112222112212212111111111111111111111", "positions_angstrom": [[1.734, 2.298, 15.804], [7.689, 8.636, 10.008], [2.53, 5.03, 13.473], [6.634, 8.382, 7.296], [2.699, 3.448, 13.599], [3.826, 2.789, 8.611], [7.211, 9.61, 11.232], [9.465, 2.589, 8.064], [0.504, 2.255, 7.6], [10.29, 5.562, 15.583], [3.288, 7.13, 10.427], [0.215, 10.23, 7.557], [7.666, 6.979, 9.952], [9.564, 5.928, 5.876], [3.599, 1.691, 10.967], [0.152, 10.073, 5.922], [9.302, 8.92, 9.995], [7.589, 4.356, 10.833], [8.408, 1.641, 5.627], [4.251, 2.934, 7.071], [5.741, 6.997, 7.298], [5.115, 0.164, 12.324], [5.97, 5.375, 7.219], [7.142, 5.053, 6.155], [5.6, 6.103, 10.911], [5.689, 0.572, 5.889], [8.088, 7.968, 6.753], [10.138, 7.206, 8.187], [0.391, 1.975, 10.591], [1.392, 7.648, 16.353], [6.858, 5.55, 10.061], [8.391, 1.663, 7.262], [3.144, 2.995, 10.075], [6.766, 9.087, 8.738], [2.854, 0.858, 5.935], [1.548, 0.157, 5.262], [4.211, 0.313, 5.219], [1.136, 0.752, 9.775], [10.485, 7.844, 9.631], [6.424, 4.238, 13.229], [3.699, 4.417, 10.567], [1.012, 5.17, 12.77], [8.772, 3.533, 13.002], [4.683, 4.481, 6.772], [10.389, 7.084, 16.131], [2.813, 8.663, 10.376], [7.691, 6.443, 15.996], [9.546, 2.344, 9.694], [3.076, 2.492, 6.01], [7.376, 3.45, 12.179], [0.092, 6.759, 10.833], [6.43, 4.784, 8.654], [1.42, 8.615, 9.584], [9.149, 4.119, 7.667], [4.044, 5.878, 11.118], [2.651, 0.53, 7.545], [2.751, 9.575, 11.804], [9.586, 7.378, 6.653], [9.504, 0.503, 5.228], [8.792, 3.213, 5.228], [6.974, 1.133, 5.038], [1.533, 3.14, 10.319], [6.045, 9.573, 6.383], [3.926, 0.126, 11.203], [5.433, 1.809, 6.926], [8.686, 4.574, 6.173], [0.152, 1.536, 12.118], [6.774, 0.353, 12.236], [0.072, 6.502, 12.456], [1.196, 0.878, 8.179], [6.974, 1.907, 11.728], [10.424, 8.464, 5.756], [8.365, 2.666, 20.378], [3.082, 2.732, 18.216], [1.517, 2.628, 20.399], [8.502, 5.01, 17.247], [10.168, 1.246, 22.147], [3.117, 3.936, 19.856], [5.146, 1.937, 16.061], [6.642, 5.03, 18.238], [4.858, 9.108, 16.931], [10.21, 3.23, 19.619], [9.869, 10.097, 19.745], [6.618, 9.12, 19.865], [6.668, 5.024, 23.535], [6.581, 2.289, 18.216], [4.919, 8.976, 23.9], [10.194, 1.327, 18.867], [4.919, 7.608, 22.429], [2.523, 5.828, 14.877], [3.163, 3.774, 21.949], [6.667, 6.492, 22.141], [10.171, 3.774, 21.952], [10.167, 5.023, 23.538], [3.166, 1.245, 22.144], [6.641, 3.601, 19.781], [4.915, 3.727, 23.9], [1.42, 8.973, 23.901], [3.576, 0.137, 16.936], [10.167, 6.493, 22.145], [5.006, 10.182, 19.082], [1.42, 3.726, 23.912], [1.417, 0.916, 23.962], [8.417, 0.92, 23.961], [9.782, 0.982, 15.148], [8.414, 6.171, 23.959], [6.675, 3.772, 21.952], [4.919, 0.918, 23.954], [4.851, 2.496, 20.171], [4.918, 2.358, 22.428], [6.675, 9.022, 21.946], [4.689, 1.573, 18.111], [1.417, 7.608, 22.426], [1.416, 6.17, 23.959], [8.418, 7.61, 22.427], [10.172, 6.487, 19.726], [6.718, 9.809, 16.447], [9.083, 6.397, 13.023], [1.103, 4.976, 19.501], [3.481, 5.284, 18.258], [10.168, 10.27, 23.532], [2.975, 8.827, 19.764], [9.526, 9.388, 17.96], [4.938, 7.777, 20.355], [3.169, 6.494, 22.145], [6.67, 10.273, 23.531], [10.17, 9.022, 21.945], [7.964, 10.48, 19.982], [5.09, 6.305, 18.806], [8.599, 7.789, 20.27], [1.417, 2.361, 22.436], [8.42, 2.362, 22.433], [3.167, 10.269, 23.531], [8.423, 3.728, 23.91], [9.773, 6.781, 17.696], [8.148, 3.796, 15.69], [3.166, 5.022, 23.536], [6.671, 1.244, 22.141], [1.598, 10.055, 19.22], [4.919, 6.17, 23.962], [8.421, 8.976, 23.902], [2.377, 8.033, 14.661], [3.167, 9.021, 21.944], [1.405, 7.617, 20.287], [7.467, 1.55, 15.906], [1.804, 4.493, 16.861], [4.015, 9.688, 9.844], [9.559, 8.297, 15.43], [8.052, 8.373, 16.86], [4.226, 8.45, 15.188], [0.958, 0.377, 16.964], [3.52, 1.404, 14.645], [1.728, 9.943, 14.681], [7.89, 5.252, 14.236], [3.612, 5.936, 12.663], [8.883, 4.994, 19.491], [7.554, 0.183, 13.62], [10.123, 3.706, 17.612], [0.11, 2.992, 14.113], [9.955, 9.873, 13.548], [0.899, 7.743, 13.176], [3.717, 7.903, 18.121], [5.002, 4.993, 20.266], [6.438, 7.918, 18.18]]}, "structure_after_r2SCAN": {"cell_angstrom": [10.5, 10.5, 29.0], "elements": "O Si Si Si O O O Si O O O O O O O Si O O Si Si O O Si O O Si O O Si O Si O Si O Si O O O Si O O O O O Si Si O O O Si O O O O Si O O Si O O O O O Si O Si O Si Si Si O O O O O Hf O Hf O O Hf Hf Hf Hf Hf O O O Hf O O O O Hf O Hf O O O O O O O O O O O O O Hf O Hf Hf O Hf Hf O O O O Hf Hf O O O Hf O O Hf O Hf Hf Hf O O O Hf O O O O Hf O O Pr Pr O O Sc O Pr Pr O Sc O O O O Pr Pr O O O O", "tags": "11101010011010101100010010001110100001111110111101101010100001010011101011112111111121212122222122121222122212212221111121112221112222112212212111111111111111111111", "positions_angstrom": [[1.656, 2.248, 15.716], [7.688, 8.613, 9.998], [2.44, 4.953, 13.4], [6.634, 8.382, 7.296], [2.601, 3.369, 13.487], [3.826, 2.789, 8.611], [7.201, 9.552, 11.235], [9.465, 2.589, 8.064], [0.504, 2.255, 7.6], [10.231, 5.458, 15.422], [3.32, 7.164, 10.414], [0.215, 10.23, 7.557], [7.652, 6.966, 9.931], [9.564, 5.928, 5.876], [3.6, 1.709, 10.962], [0.152, 10.073, 5.922], [9.302, 8.903, 10.001], [7.591, 4.326, 10.765], [8.408, 1.641, 5.627], [4.251, 2.934, 7.071], [5.741, 6.997, 7.298], [5.095, 0.136, 12.279], [5.97, 5.375, 7.219], [7.142, 5.053, 6.155], [5.599, 6.087, 10.934], [5.689, 0.572, 5.889], [8.088, 7.968, 6.753], [10.138, 7.206, 8.187], [0.393, 1.965, 10.586], [1.288, 7.582, 16.212], [6.848, 5.543, 10.059], [8.391, 1.663, 7.262], [3.133, 3.011, 10.066], [6.766, 9.087, 8.738], [2.854, 0.858, 5.935], [1.548, 0.157, 5.262], [4.211, 0.313, 5.219], [1.146, 0.747, 9.771], [10.482, 7.827, 9.625], [6.312, 4.146, 13.07], [3.681, 4.447, 10.506], [0.927, 5.102, 12.702], [8.688, 3.455, 12.898], [4.683, 4.481, 6.772], [10.301, 6.985, 15.969], [2.806, 8.68, 10.358], [7.611, 6.343, 15.82], [9.547, 2.326, 9.689], [3.076, 2.492, 6.01], [7.318, 3.376, 12.063], [0.072, 6.681, 10.754], [6.43, 4.784, 8.654], [1.407, 8.609, 9.586], [9.149, 4.119, 7.667], [4.031, 5.886, 11.105], [2.651, 0.53, 7.545], [2.742, 9.599, 11.777], [9.586, 7.378, 6.653], [9.504, 0.503, 5.228], [8.792, 3.213, 5.228], [6.974, 1.133, 5.038], [1.524, 3.138, 10.309], [6.045, 9.573, 6.383], [3.91, 0.14, 11.156], [5.433, 1.809, 6.926], [8.686, 4.574, 6.173], [0.156, 1.501, 12.11], [6.748, 0.33, 12.174], [-0.001, 6.436, 12.372], [1.196, 0.878, 8.179], [6.93, 1.844, 11.574], [10.424, 8.464, 5.756], [8.258, 2.535, 20.172], [3.021, 2.647, 18.015], [1.423, 2.508, 20.185], [8.4, 4.908, 17.072], [10.062, 1.11, 21.934], [3.023, 3.824, 19.657], [5.074, 1.802, 15.866], [6.537, 4.926, 18.037], [4.776, 9.028, 16.756], [10.101, 3.094, 19.422], [9.78, 9.959, 19.559], [6.532, 9.001, 19.666], [6.562, 4.889, 23.322], [6.519, 2.187, 18.013], [4.813, 8.841, 23.687], [10.083, 1.199, 18.679], [4.813, 7.473, 22.216], [2.434, 5.73, 14.816], [3.058, 3.638, 21.737], [6.562, 6.357, 21.928], [10.065, 3.638, 21.74], [10.061, 4.887, 23.325], [3.06, 1.109, 21.931], [6.558, 3.501, 19.58], [4.809, 3.592, 23.687], [1.314, 8.838, 23.688], [3.46, 0.046, 16.758], [10.061, 6.357, 21.932], [4.931, 10.078, 18.867], [1.314, 3.591, 23.699], [1.311, 0.78, 23.749], [8.312, 0.784, 23.748], [9.72, 0.922, 15.108], [8.308, 6.036, 23.746], [6.569, 3.636, 21.739], [4.813, 0.782, 23.741], [4.768, 2.38, 19.965], [4.812, 2.223, 22.216], [6.569, 8.886, 21.733], [4.616, 1.479, 17.91], [1.311, 7.472, 22.214], [1.311, 6.034, 23.746], [8.312, 7.474, 22.214], [10.062, 6.356, 19.541], [6.644, 9.73, 16.3], [8.999, 6.33, 12.894], [1.003, 4.846, 19.273], [3.374, 5.203, 18.096], [10.062, 10.134, 23.32], [2.871, 8.692, 19.557], [9.445, 9.263, 17.776], [4.84, 7.665, 20.146], [3.064, 6.358, 21.932], [6.564, 10.138, 23.318], [10.064, 8.887, 21.732], [7.886, 10.342, 19.839], [4.994, 6.191, 18.606], [8.478, 7.648, 20.061], [1.311, 2.225, 22.223], [8.314, 2.227, 22.221], [3.061, 10.134, 23.318], [8.317, 3.592, 23.698], [9.669, 6.673, 17.518], [8.074, 3.708, 15.514], [3.061, 4.887, 23.323], [6.566, 1.109, 21.929], [1.509, 9.944, 19.059], [4.814, 6.034, 23.749], [8.315, 8.841, 23.69], [2.298, 7.953, 14.539], [3.061, 8.886, 21.732], [1.297, 7.486, 20.069], [7.41, 1.463, 15.799], [1.693, 4.409, 16.75], [3.984, 9.717, 9.792], [9.471, 8.193, 15.25], [7.961, 8.273, 16.682], [4.151, 8.388, 15.005], [0.9, 0.301, 16.841], [3.366, 1.306, 14.514], [1.646, 9.873, 14.569], [7.779, 5.18, 14.08], [3.515, 5.909, 12.627], [8.766, 4.867, 19.306], [7.529, 0.208, 13.556], [10.008, 3.59, 17.427], [0.01, 2.948, 14.081], [9.916, 9.837, 13.49], [0.82, 7.692, 13.067], [3.626, 7.808, 17.908], [4.908, 4.888, 20.074], [6.341, 7.812, 17.972]]}, "notes_on_the_results": {"known_limit": "Where our DFT code holds a lanthanide's 4f shell in the core, it uses pslibrary's PAW files with an added f projector. That projector was set by agreement with VASP, so a repeat in VASP isn't wholly independent. "}, "run_times": ["melt and quench of 2 cells with the learned potential PET-MAD, 64 runs (164 atoms): 2,229 to 6,141 s each on 4 vCPUs (AMD EPYC, Intel Xeon).", "r²SCAN relaxation in our DFT code, 128 runs (164 atoms): 141 to 1,591 s each on 16 vCPUs (AMD EPYC, Intel Xeon).", "HSE06 single point in our DFT code, 4 runs (164 atoms): 401 to 1,098 s each on 16 vCPUs (AMD EPYC, Intel Xeon)."]}